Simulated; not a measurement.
{"formula": "PbIn2Te2Se2", "space_group": "Cccm", "property": "orbital make-up of the electronic states", "method": {"name": "r²SCAN+rVV10, with Löwdin's projections of the states", "program": "our DFT code", "known_error": "In our tests on 61 crystals, our DFT code and VASP agreed within 0.05 eV on a centre and 1 point on a share nine times in ten, but another choice of orbitals often changes a share by 10 to 60% of itself, and typically moves a centre by 0.1 eV, or by 0.3 for an early metal's d and 0.7 for a metal's p."}, "notes": ["Our DFT code projects the states on free atoms' orbitals, made orthogonal by Löwdin's method, and our own script averages over energy, so counts and shares are approximate.", "A shell's centre is the mean energy of the middle 80% of its filled states, over all its element's atoms, and its marks are the means around their 10% and 90% points. Its count includes its share of the bonds, so a formally empty shell has one too.", "Energies are from the valence-band top, and states are counted down to −17 eV. A shell may have gaps between its marks, so its centre is a mean and needn't be a level. Weight in a distant band can pull a mark far out, and the centre too.", "The shares of the highest filled and the lowest empty state are means over any states that are degenerate with them. Those within 0.3 eV can differ, since a flatter band nearby can outweigh that state.", "The rest of the states lies in shells that aren't named, such as most elements' outer s, or in no orbital, as between the atoms.", "These states are calculated without spin–orbit coupling, which would split In 5p, Pb 6p, Se 4p and Te 5p.", "The remaining notes are on the crystal's structure and ground state.", "Without spin–orbit coupling, the gap in r²SCAN+rVV10 of a compound of Pb, Bi or Po can be far wider than the real one, as it is in PbTe and Bi₂Te₃.", "With spin–orbit coupling a gap in r²SCAN+rVV10 is usually too narrow, so it needn't be nearer the real one than the gap without."], "values": {"filled_shells": {"Pb 6s": {"electrons_per_atom": 2.0, "centre_eV": -7.32, "lower_mark_eV": -8.7, "upper_mark_eV": -2.4}, "Pb 6p": {"electrons_per_atom": 1.6, "centre_eV": null, "lower_mark_eV": null, "upper_mark_eV": -1.0}, "In 5s": {"electrons_per_atom": 1.1, "centre_eV": -5.46, "lower_mark_eV": -11.5, "upper_mark_eV": -2.9}, "In 5p": {"electrons_per_atom": 1.6, "centre_eV": null, "lower_mark_eV": null, "upper_mark_eV": -1.1}, "Te 5s": {"electrons_per_atom": 1.7, "centre_eV": -10.38, "lower_mark_eV": -11.2, "upper_mark_eV": -6.3}, "Te 5p": {"electrons_per_atom": 4.3, "centre_eV": -1.81, "lower_mark_eV": -4.7, "upper_mark_eV": -0.4}, "Se 4p": {"electrons_per_atom": 4.6, "centre_eV": -1.94, "lower_mark_eV": -4.7, "upper_mark_eV": -0.6}}, "shares_within_0.3_eV_of_the_valence_band_top_percent": {"Te 5p": 55, "Se 4p": 38, "Pb 6s": 2, "In 5p": 1, "Pb 6p": 1, "the rest": 2}, "shares_within_0.3_eV_of_the_conduction_band_bottom_percent": {"In 5s": 32, "Pb 6p": 21, "Te 5p": 20, "Se 4p": 11, "In 5p": 6, "Te 5s": 2, "the rest": 7}, "shares_of_the_highest_filled_state_percent": {"Te 5p": 50, "Se 4p": 47, "In 5p": 1, "Pb 6p": 1, "the rest": 1}, "shares_of_the_lowest_empty_state_percent": {"In 5s": 31, "Pb 6p": 26, "Te 5p": 18, "Se 4p": 9, "In 5p": 6, "Te 5s": 2, "the rest": 8}}, "structure": {"cell": {"a": 7.011, "b": 10.977, "c": 11.46}, "sites": [["Pb", "4a", 0, 0, 0.25], ["In", "8l", 0.0075, 0.2751, 0], ["Te", "8k", 0.25, 0.25, 0.3136], ["Se", "8l", 0.214, 0.0706, 0]], "relaxed_in": "r²SCAN+rVV10", "starting_structure": "a calculated one, made by putting other elements into a structure from the Materials Project or the Crystallography Open Database and relaxing it with the learned potential PET-OMat"}, "ground_state": {"method": "r²SCAN+rVV10", "program": "our DFT code", "energy_above_hull_meV_per_atom": 28, "magnetic_order": "none"}, "notes_on_the_results": {"notes": ["Part of Pb 6p lies far down, among the s bands, which pull its lower mark down to −9.6 eV, and can pull its centre too, which comes out at −2.90 eV, so neither is given as a value.", "Part of In 5p lies far down, among the s bands, which pull its lower mark down to −12.0 eV, and can pull its centre too, which comes out at −4.76 eV, so neither is given as a value."]}, "run_times": {"this_property": ["Our DFT code, r²SCAN+rVV10 single point with density of states (14 atoms, 75 k-points, 500-point k-mesh for the density of states): 60 s on 16 vCPUs (Intel Xeon)."]}}